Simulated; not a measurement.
{"formula": "TiSi", "space_group": "Cmcm", "property": "dilute substitutional solute", "of": {"solute": "Mg"}, "method": {"name": "r²SCAN supercell, relaxed in a fixed cell and corrected for its strain", "program": "dft", "known_error": "In pure non-magnetic metals, plain r²SCAN missed 22 measured heats of solution by 0.13 eV on average and up to 0.5, 32 changes of volume by 0.6 Å³ and up to 3.8, with transition metals' the worst, and 18 bindings with a vacancy by 0.07 eV and up to 0.2, and all three heats at saturation were 0.3 to 0.7 eV too high; no compound was checked."}, "notes": ["One atom of Mg took the place of one of Ti or Si in a supercell of 48 atoms that repeats every 9.4 Å, and the atoms were relaxed in the fixed cell. Each of two unlike sites was calculated."], "structure": {"cell": {"a": 3.509, "b": 9.358, "c": 3.593}, "sites": [["Ti", "4c", 0, 0.144, 0.25], ["Si", "4c", 0, 0.4171, 0.25]], "relaxed_in": "r²SCAN", "starting_structure": "a calculated one from the Alexandria database"}, "values": {"replaces": "Ti", "heat_of_solution_from_its_element_eV": 0.74, "chemical_potential_of_the_replaced_atom_for_that_heat_from_its_element_eV": -1.52, "heat_of_solution_at_saturation_eV": 1.02, "change_of_volume_Å3_per_solute_atom": 4.7}, "ground_state": {"method": "r²SCAN", "program": "dft", "energy_above_hull_meV_per_atom": 0, "magnetic_order": "none"}, "notes_on_the_results": {"notes": ["Its heat of solution on Ti is 0.74 eV, counted from hcp Mg (space group P6_3/mmc). That is for the growth of the host that favours the solute most, with a chemical potential, counted from the element at 0 K, of −1.52 eV for Ti, in equilibrium with solid TiSi₂ from the Materials Project. The heat would be 2.11 eV on Si, in the growth that favours each. So those differences needn't be site preferences. The Mg prefers the site of Ti to that of Si by 1.85 eV where the host is grown poorest in Ti, and the site of Ti to that of Si by 0.89 eV where it is poorest in Si. At saturation the heat on Ti is 1.02 eV, with chemical potentials, counted from the elements at 0 K, of −0.28 eV for Mg and −1.52 eV for Ti, in equilibrium with solid TiSi₂ from the Materials Project and solid Mg₂Si from the Materials Project. The higher the heat at saturation, the less dissolves.", "With the Mg on Ti, relaxing moves the nearest atoms: 7 Si by 0.04 Å outwards on average. The Mg ends 0.09 Å off the site, and as nearest neighbours has 7 Si at 2.55 to 2.84 Å. By the cell's stress and the host's bulk modulus, each atom of Mg would swell the crystal by 4.7 Å³, or 32% of a mean atom's volume. This state has no moments, and no run started with one on the solute.", "On Si the Mg would change the volume by +7.8 Å³, and has 2 Si at 2.46 Å and 7 Ti at 2.59 to 2.90 Å.", "No site between the atoms was calculated. Each cell was relaxed again after the Mg had been pushed 0.3 Å off its place, so that no symmetry could hold it. That gained no more than 0.02 eV. A lower form may still have been missed. Zero-point motion and the entropy of vibrations are left out."]}, "run_times": {"this_property": ["Choice of a supercell: 2 s on 16 vCPUs (AMD EPYC).", "r²SCAN single point, 3 runs (4 atoms, 2,304 k-points): 9 to 10 s each on 4 vCPUs (AMD EPYC), summing to 28 s.", "r²SCAN single point, 4 runs (48 atoms): from 31 s (3×3×3 k-mesh, spin-polarised) to 49 s (192 k-points) on 16 vCPUs (AMD EPYC), summing to 2.7 min.", "r²SCAN relaxation in a fixed cell, 6 runs (48 atoms, 3×3×3 k-mesh): from 20 s (4 steps) to 40 s (5 steps) on 16 vCPUs (AMD EPYC), summing to 2.9 min.", "Together these used 92 vCPU-minutes.", "Its runs, timed or not, include those on the perfect crystal, but not any shared ones behind its elements' energies and its competing phases."]}}